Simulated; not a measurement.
{"formula": "Y2AgSi", "space_group": "Amm2", "property": "relaxed structure and formation energy", "method": {"name": "r²SCAN", "program": "dft", "known_error": "On alloys and other crystals with few anions or none in our tests, it missed measured formation enthalpies by 0.05 eV per atom and volumes by 1.5% on average. Its competing phases and elements may have used any of our builds. Put on one zero, their energies agreed within 0.13 meV per atom in nine of ten, but about one magnetic run in fifty ended in another state."}, "notes": ["A learned potential took the relaxation's first steps, and DFT finished it. No distortion of lower symmetry was looked for, except any that an order of spins or orbitals brings, so the crystal may be unstable against one.", "The hull is built from a list of measured and predicted phases of these elements, in the same method. Most of those were relaxed by a learned potential and then loosely by DFT, which in a few left the potential's cell as it was.", "In our tests the cohesive energies of 22 transition metals missed by 0.4 eV per atom on average, and a compound carries its elements' errors in proportion.", "The states at the Fermi level are averaged over about 0.1 eV.", "A label such as Y1 counts that element's sites, in the structure's order.", "The formation energy is relative to hcp Y (ferromagnetic in r²SCAN, unlike the real metal; the moments lower that metal by about 40 meV per Y atom), fcc Ag and diamond Si."], "values": {"formation_energy_eV_per_atom": -0.58, "energy_above_hull_meV_per_atom": 42, "cohesive_energy_eV_per_atom": 4.53, "band_gap_eV": 0.0, "states_at_fermi_level_per_eV_per_atom": 0.51, "unenhanced_sommerfeld_coefficient_mJ_per_K2_per_mol_of_atoms": 1.19, "density_g_per_cm3": 5.47, "volume_Å3_per_atom": 23.81, "magnetic_order": "none", "dimensions_of_bonding": 3, "is_polar": true, "nearest_neighbours_Å": {"Ag–Si": 2.72, "Y–Si": 3.02, "Y–Ag": 3.04}, "neighbours": {"Y1": "4 Si at 3.02 Å, 3 Ag (2 at 3.10 and 1 at 3.13 Å) and 6 Y (2 at 3.70 and 4 at 3.82 Å)", "Y2": "4 Ag at 3.04 Å, 3 Si (1 at 3.04 and 2 at 3.17 Å) and 6 Y (2 at 3.70 and 4 at 3.82 Å)", "Ag": "2 Si at 2.72 Å (103° apart) and 7 Y (4 at 3.04, 2 at 3.10 and 1 at 3.13 Å)", "Si": "2 Ag at 2.72 Å (103° apart) and 7 Y (4 at 3.02, 1 at 3.04 and 2 at 3.17 Å)"}, "lowest_mixture_of_other_formulas": [{"formula": "Y5Si3", "space_group": "P6_3/mcm", "share_of_atoms": 0.5, "formation_energy_eV_per_atom": -0.784, "structure_is_from": "the Materials Project"}, {"formula": "YAg2", "space_group": "I4/mmm", "share_of_atoms": 0.375, "formation_energy_eV_per_atom": -0.315, "structure_is_from": "the Materials Project"}, {"formula": "YSi", "space_group": "Cmcm", "share_of_atoms": 0.125, "formation_energy_eV_per_atom": -0.9, "structure_is_from": "the Materials Project"}], "energy_above_that_mixture_meV_per_atom": 42}, "structure": {"cell": {"a": 4.247, "b": 4.11, "c": 10.911}, "sites": [["Y", "2a", 0, 0, 0], ["Y", "2b", 0.5, 0, 0.2781], ["Ag", "2a", 0, 0, 0.7128], ["Si", "2b", 0.5, 0, 0.557]], "relaxed_in": "r²SCAN", "before_relaxation": {"source": "a calculated one from the Alexandria database", "space_group": "Amm2", "cell": {"a": 4.271, "b": 4.087, "c": 10.953}, "sites": [["Y", "2a", 0, 0, 0], ["Y", "2b", 0.5, 0, 0.2816], ["Ag", "2a", 0, 0, 0.7129], ["Si", "2b", 0.5, 0, 0.5567]]}}, "notes_on_the_results": {"notes": ["Another structure of this formula, one built by analogy with a form of Pm₂AgSi, in space group Fm-3m, lies 98 meV per atom above the crystal.", "No lower state came from starting with parallel or opposed spins."]}, "run_times": {"relaxation_and_ground_state": ["The learned potential PET-MAD, first guess at the structure, which DFT may not use (4 atoms): 11 s on 4 vCPUs (AMD EPYC).", "r²SCAN single point, 9 runs: from 12 s (4 atoms, 420 k-points, light settings) to 82 s (8 atoms, 210 k-points, spin-polarised, light settings) on 4 vCPUs (Intel Xeon), summing to 5.1 min.", "r²SCAN single point, 2 runs (8 atoms, 270 k-points, spin-polarised, light settings): 10 to 11 s each on 16 vCPUs (AMD EPYC).", "r²SCAN relaxation (4 atoms, 420 k-points, 5 steps): 39 s on 4 vCPUs (Intel Xeon).", "r²SCAN relaxation (4 atoms, 2,160 k-points, 4 steps): 9 s on 16 vCPUs (AMD EPYC).", "r²SCAN single point with band energies (4 atoms, 480 k-points, bands at 369 k-points): 31 s on 4 vCPUs (Intel Xeon).", "Together these used 34 vCPU-minutes."]}}